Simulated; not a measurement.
{"formula": "SbPO2F6", "space_group": "P-1", "property": "Bader charges", "method": {"name": "r²SCAN+rVV10, with Bader's analysis of the density", "program": "our DFT code", "known_error": "In our tests on over 100 crystals, our DFT code's and VASP's mean charges of an element differed by 0.01 e in the median, and by about 0.3 e at most, in perchlorates, where our DFT code's match a calculation with all the electrons."}, "notes": ["Sites are numbered by element in the order of the structure's list, and are given only where an element's atoms differ by 0.05 e or more.", "A Bader charge is not an oxidation state: in a salt it's usually smaller, and in an alloy it also counts how the atoms share the space.", "Our own script averages the atoms' charges, and gives any maximum of the density on a bond between two like atoms of a non-metal or metalloid to those atoms.", "The values leave out spin–orbit coupling.", "The remaining notes are on the crystal's structure and ground state.", "In a crystal of molecules, the gap in r²SCAN+rVV10 was typically 35 to 45% narrower than by G₀W₀ in our tests."], "structure": {"cell": {"a": 5.412, "b": 7.226, "c": 7.145, "alpha": 87.62, "beta": 77.6, "gamma": 84.26}, "sites": [["Sb", "2i", 0.0843, 0.2386, 0.2496], ["P", "2i", 0.2735, 0.8032, 0.3289], ["O", "2i", 0.054, 0.7263, 0.4664], ["O", "2i", 0.2885, 0.0099, 0.3263], ["F", "2i", 0.1126, 0.5476, 0.8038], ["F", "2i", 0.1801, 0.9138, 0.7432], ["F", "2i", 0.2277, 0.1845, -0.0064], ["F", "2i", 0.2657, 0.7388, 0.1315], ["F", "2i", 0.3512, 0.3724, 0.2778], ["F", "2i", 0.4781, 0.2862, 0.6314]], "relaxed_in": "r²SCAN+rVV10", "starting_structure": "a calculated one from the Materials Project"}, "values": {"mean_charges_e": {"Sb": 3.37, "P": 3.96, "O": -1.47, "F": -0.73}, "charges_of_unlike_sites_e": {"F1": -0.69, "F2": -0.7, "F3": -0.7, "F4": -0.81, "F5": -0.69, "F6": -0.8}, "mean_basin_volumes_Å3": {"Sb": 8.3, "P": 2.6, "O": 15.2, "F": 15.6}}, "ground_state": {"method": "r²SCAN+rVV10", "program": "our DFT code", "energy_above_hull_meV_per_atom": 0, "magnetic_order": "none"}, "run_times": {"this_property": ["Our DFT code, r²SCAN+rVV10 single point with Bader charges (20 atoms, 160 k-points): 16 s on 16 vCPUs (AMD EPYC)."]}}